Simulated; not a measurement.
{"formula": "CaCu3Ru4O12", "space_group": "Im-3", "property": "optical response and colour of a metal", "method": {"name": "r²SCAN", "program": "dft", "known_error": "In our tests on 21 metals, its reflectance near 633 nm missed the measured one by 4 percentage points in the median, but by 19 to 28 in copper, TiN and AuAl₂, and in an earlier test by 38 in VN."}, "notes": ["The spectrum is that of independent particles, without local fields or spin–orbit coupling. The free electrons' damping isn't calculated, but taken as 0.1 eV. The transitions between bands are smeared by 0.1 eV, and their lifetimes, which would smooth peaks and dips, are left out.", "A reflectance is a flat surface's at normal incidence, and the colour is that of its mirror reflection in daylight. They and ε are means over polarisations. The film is free-standing and has that mean ε, and the sunlight is AM1.5G. The sphere is far smaller than the wavelength, and a value for a range is a mean over photon energy. The dip is the lowest clear local minimum from 390 to 750 nm, and its place is only rough.", "These are the figures of the magnetic order that is given, and can change much with that order. The plasma energy and colour can be far off if the moments are false.", "The lowest plasmon is taken as the first energy at which ε₁ rises through zero with an ε₂ under 2, or under 5 if that zero is sharp.", "The remaining notes are on the crystal's structure and ground state.", "r²SCAN binds monovalent Cu in oxides too weakly against divalent Cu and the metal, by about 0.1 eV for each Cu atom in our test against measurement. So it makes Cu₂O unstable against CuO and Cu, though the real one is stable.", "Without a U, r²SCAN can turn an insulating oxide or halide with moments into a metal.", "r²SCAN can give a metal moments that are too large, or that the real one lacks, and can choose the wrong order."], "caution": "The crystal's structure or ground state is in some doubt; see the notes after the results.", "values": {"unscreened_plasma_energy_of_free_electrons_eV": 2.22, "lowest_plasmon_eV": null, "interband_onset_eV": null, "reflectance_percent": {"450 nm": 24, "550 nm": 26, "633 nm": 28, "650 nm": 27}, "permittivity_at_633_nm": {"ε1": 4.5, "ε2": 6.3}, "dip_in_reflectance": {"wavelength_nm": 520, "reflectance_percent": 23}, "interband_ε2": {"0.5 eV": 34, "0.75 eV": 12, "1 eV": 5.8, "1.25 eV": 4.7, "1.5 eV": 6.1, "2 eV": 6.5, "3 eV": 5.3, "5 eV": 5.9}, "colour_CIELAB": {"L*": 58, "a*": 4, "b*": 3, "C*": 5}, "sunlight_absorbed_by_an_opaque_piece_percent": 65, "daylight_through_a_10_nm_film_percent": 56, "absorption_of_a_small_sphere_in_water_um2_per_um3": {"400 to 700 nm": 16, "700 to 1350 nm": 14}, "mean_interband_ε2_from_800_to_2500_nm": 10}, "structure": {"cell": {"a": 7.411}, "sites": [["Ca", "2a", 0, 0, 0], ["Cu", "6b", 0, 0.5, 0.5], ["Ru", "8c", 0.25, 0.25, 0.25], ["O", "24g", 0, 0.1724, 0.3082]], "relaxed_in": "r²SCAN", "starting_structure": "a measured one from the Crystallography Open Database"}, "ground_state": {"method": "r²SCAN", "program": "dft", "energy_above_hull_meV_per_atom": 5, "magnetic_order": "ferrimagnetic"}, "notes_on_the_results": {"notes": ["The DFT code chose how many empty bands to sum for the spectrum, and its ε₁ includes the higher ones' part at each photon energy. The spectrum's run starts from the saved density of an earlier SCF, which was checked to have the ground state's energy and moments. That SCF may have taken several tries, with other starts or solvers. Those count in the run's time, but not in its input, iterations or warnings.", "The mean ε₁ first rises through zero at 1.19 eV, but with an ε₂ of 4.9 that is too damped to count as a plasmon. With such a loss a zero counts only if its width is under a fifth of its energy, and this one's width is 0.41 eV. The mean ε has no plasmon up to 24 eV.", "Up to 8 eV, the mean ε₂ of the transitions between bands has local peaks of 7.5 at 1.6 eV and 7.4 at 4.3 eV. It is already over 1 at 0.3 eV, the lowest energy that is looked at, so no onset is given.", "Between 0.5 and 5 eV, a small sphere of it in water absorbs with its most prominent peak at 1.10 eV, where its cross-section for each volume is 21 μm² per μm³ and ε is −2.3 + 5.3i. By 5 eV that cross-section has risen further, to 52. The sphere's plasmon needs ε₁ near −3.5 and a small ε₂.", "The remaining notes are on the crystal's structure and ground state.", "The ground state leaves out spin–orbit coupling, which is strong on Ru, and can change or remove the moments, and with them the order and any gap."]}, "run_times": {"this_property": ["r²SCAN single point with independent-particle optics (20 atoms, 8×8×8 k-mesh, k·p interpolation between the k-points, spin-polarised): 84 min on 16 vCPUs (Intel Xeon)."]}}